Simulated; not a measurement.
{"formula": "Ba4AgO", "space_group": "Cmcm", "property": "magnetic moments under pressure", "method": {"name": "r²SCAN, from cells of slightly less and more volume with the shape and atoms relaxed, at 0 K", "program": "dft", "known_error": "In our tests of r²SCAN on three strongly magnetic metals, the net moment's fall with pressure was within 12% of the measured one in two of them, but three times too small in YFe₂, and in 29 crystals whose d ln m/d ln V was 1 or more, another meta-GGA found no magnetic order in half, and typically differed by a factor of two in the rest."}, "notes": ["The remaining notes are on the crystal's structure and ground state.", "r²SCAN can give a metal moments that are too large, or that the real one lacks, and can choose the wrong order."], "caution": "The crystal's structure or ground state is in some doubt; see the notes after the results.", "values": {"log_moment_slope_with_log_volume": 5.03, "hydrostatic_bulk_modulus_GPa": 9.8}, "structure": {"cell": {"a": 10.648, "b": 9.407, "c": 10.772}, "sites": [["Ba", "8f", 0, 0.216, 0.0517], ["Ba", "8g", 0.1889, 0.5161, 0.25], ["Ag", "4c", 0, 0.8943, 0.25], ["O", "4c", 0, 0.3587, 0.25]], "relaxed_in": "r²SCAN", "starting_structure": "a calculated one from the Alexandria database"}, "ground_state": {"method": "r²SCAN", "program": "dft", "energy_above_hull_meV_per_atom": 32, "magnetic_order": "ferromagnetic", "kind_of_order_is_decided_in_this_method": false}, "notes_on_the_results": {"notes": ["With 2% less and more volume (steps of 0.02 in ln V), and the shape and atoms relaxed, in the same magnetic order, the pressure changes by +0.21 and −0.18 GPa, which is a bulk modulus of 9.8 GPa. Each 1% of volume changes a by 0.40%, b by 0.73% and c by −0.13%.", "The integral of the spin density's size, which is 0.22 μB per atom, changes by −11.87% when squeezed and by +8.25% when stretched, so d ln m/d ln V is 5.03. The net moment changes by +0.040 and −0.005 μB per formula unit.", "The remaining notes are on the crystal's structure and ground state.", "The magnetic order is undecided, since a rougher run with opposed spins, which are slight within the atomic spheres, ended near or below parallel spins and wasn't followed up."]}, "run_times": {"this_property": ["r²SCAN relaxation in a fixed cell, 6 runs (12 atoms, 192 k-points, spin-polarised): from 1.9 min (3 steps) to 3.5 min (4 steps) on 16 vCPUs, summing to 15 min."]}}